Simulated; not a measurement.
{"formula": "KGdW2O8", "space_group": "C2/c", "property": "effective masses", "method": {"name": "r²SCAN without spin–orbit coupling or phonons, as the bare bands' conductivity masses, averaged over each edge's carriers at 300 K", "program": "The DFT code and BoltzTraP2 26.3.1", "known_error": "We have no test on magnets or on bands as narrow as its electrons' and holes', whose masses depend strongly on the functional, and whose real carriers often hop as small polarons."}, "notes": ["A carrier's mass is the harmonic mean over directions.", "The distance to the next band is the least at one k-point, among the states within 0.1 eV of the edge.", "Spin–orbit coupling on its heavy atoms can change the masses markedly.", "The moments are held in their order, which a real crystal may have lost at 300 K. Another order, even of nearly the same energy, can halve or double a heavy mass.", "Coordinates of k are in the reciprocal axes of the conventional cell.", "The remaining notes are on the crystal's structure and ground state.", "In a wide-gap oxide of Ti, V, Nb, Ta, Mo or W, the gap in r²SCAN is typically 0 to 15% below the measured edge of absorption, by our tests.", "r²SCAN can choose the wrong magnetic order, or give one to a crystal that really has none."], "caution": "Some of these results are doubtful; see the notes after them.", "structure": {"cell": {"a": 10.718, "b": 10.46, "c": 7.593, "beta": 130.83}, "sites": [["K", "4e", 0, 0.2009, 0.25], ["Gd", "4e", 0, 0.7725, 0.25], ["W", "8f", 0.1954, 0.4993, 0.2361], ["O", "8f", 0.0241, 0.3928, 0.9729], ["O", "8f", 0.1274, 0.0796, 0.6875], ["O", "8f", 0.1904, 0.4256, 0.4428], ["O", "8f", 0.2277, 0.1568, 0.1293]], "relaxed_in": "r²SCAN", "starting_structure": "a measured one from the Crystallography Open Database"}, "values": {"electron_mass_mₑ": 4.2, "electron_masses_by_direction_mₑ": {"along [10−1]": 2.6, "at 21° from the normal to the ab plane": 3.8, "along b": 18}, "electron_density_of_states_mass_mₑ": 6.4, "effective_density_of_conduction_states_at_300_K_per_cm3": 4e+20, "conduction_bottom_at": "near k = (0, 0.56, 0)", "distance_to_the_next_conduction_band_of_its_spin_eV": 0.11, "hole_mass_mₑ": 6.4, "hole_masses_by_direction_mₑ": {"at 2° from c": 3.5, "at 2° from the normal to the bc plane": 6.4, "along b": 30}, "hole_density_of_states_mass_mₑ": 13, "effective_density_of_valence_states_at_300_K_per_cm3": 1.1e+21, "valence_top_at": "near k = (0.17, 0.28, −0.17)", "distance_to_the_next_valence_band_of_its_spin_eV": 0.01}, "ground_state": {"method": "r²SCAN", "program": "dft", "energy_above_hull_meV_per_atom": 0, "magnetic_order": "antiferromagnetic", "kind_of_order_is_decided_in_this_method": false}, "notes_on_the_results": {"notes": ["HSE06 puts the valence top at zone-boundary point k = (0, 1, 0), so the holes' masses may differ from these.", "The conduction bottom may be gadolinium's empty 4f level, as it chiefly was in 13 of the 29 crystals with Gd and a gap over 4 eV whose edges we analysed. The electrons' masses then depend strongly on where that level falls, and in one repeat a second code's was nearly three times as heavy.", "The remaining notes are on the crystal's structure and ground state.", "The magnetic order is undecided, since the lowest states are too close to rank with confidence.", "The gap depends on the order: in r²SCAN and on the same k-points, another state, with a net moment of 7.0 μB per formula unit, has a gap that is 0.06 eV narrower."]}, "run_times": {"this_property": ["r²SCAN single point with band energies, 6 runs (24 atoms, 5×5×5 k-mesh, spin-polarised): from 45 s (bands at 2 k-points) to 2.9 min (bands at 320 k-points) on 16 vCPUs (AMD EPYC), summing to 11 min.", "BoltzTraP2, band interpolation and Boltzmann transport (24 atoms, 26 bands, 497 irreducible k-points): 18 s on 4 vCPUs (AMD EPYC).", "Together these used 3.0 vCPU-hours."]}}